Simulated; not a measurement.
{"formula": "SrAu10Bi", "space_group": "Pmmm", "property": "plasma frequency and Fermi velocity", "method": {"name": "r²SCAN", "program": "The DFT code and BoltzTraP2 26.3.1", "known_error": "In our tests on 28 metals, its plasma frequencies missed the measured ones by 13% in the median and were mostly too high, most of all in the magnets Fe and FeSn, at 1.7 and 2.6 times the measured."}, "notes": ["BoltzTraP2 interpolated the bands from 968 irreducible k-points. The sums over the Fermi surface are at 300 K, without spin–orbit coupling. The plasma frequency is Drude's, unscreened. All electrons are taken to have one mean free path λ, which isn't calculated. Correlations that make electrons heavier are left out."], "values": {"plasma_frequency_eV": 4.15, "rms_fermi_velocity_1e5_m_per_s": 6.61, "resistivity_times_mean_free_path_1e-16_ohm_m2": 20.2, "lowest_plasma_frequency_eV": 3.52, "highest_plasma_frequency_eV": 5.05, "resistivity_times_mean_free_path_along_best_axis_1e-16_ohm_m2": 14.5, "resistivity_times_mean_free_path_along_worst_axis_1e-16_ohm_m2": 27.1}, "structure": {"cell": {"a": 4.593, "b": 5.645, "c": 9.743}, "sites": [["Sr", "1a", 0, 0, 0], ["Au", "1d", 0.5, 0, 0.5], ["Au", "1f", 0.5, 0.5, 0], ["Au", "2q", 0, 0, 0.3388], ["Au", "2r", 0, 0.5, 0.1746], ["Au", "4v", 0.5, 0.2467, 0.2464], ["Bi", "1g", 0, 0.5, 0.5]], "relaxed_in": "r²SCAN", "starting_structure": "a calculated one from the Alexandria database"}, "ground_state": {"method": "r²SCAN", "program": "dft", "energy_above_hull_meV_per_atom": 30, "magnetic_order": "none"}, "notes_on_the_results": {"notes": ["The plasma frequency is 5.05 eV along a, 3.72 along b and 3.52 along c, with a root mean square of 4.15. On their own k-mesh, these sums have 0.32 states per eV and atom at the Fermi level.", "The resistivity times λ is 14.5 × 10⁻¹⁶ Ω m² along a, 23.5 along b and 27.1 along c, with a harmonic mean of 20.2.", "The remaining notes are on the crystal's structure and ground state.", "Spin–orbit coupling takes the ground state's density of states at the Fermi level from 0.32 to 0.42 per eV per atom."]}, "run_times": {"this_property": ["r²SCAN single point with band energies, 8 runs (12 atoms, 180 k-points): from 11 s (bands at 60 k-points) to 41 s (bands at 320 k-points) on 16 vCPUs, summing to 3.4 min.", "BoltzTraP2, band interpolation and Boltzmann transport, 4 runs (12 atoms, 6 bands): from 4 s (60 irreducible k-points) to 8 s (968 irreducible k-points) on 4 vCPUs (AMD EPYC), summing to 22 s.", "Together these used 56 vCPU-minutes."]}}